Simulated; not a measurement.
{"formula": "PmCoH6", "space_group": "R-3m", "property": "refractive index and optical absorption", "method": {"name": "r²SCAN by independent particles, moved to HSE06's gap, without excitons, local fields, phonons or spin–orbit coupling", "program": "our DFT code"}, "notes": ["The 4f electrons of Pm are held in the core, so every transition from or to them is missing, and the real crystal can absorb light below these onsets.", "The onsets share the error of HSE06's gap. In our tests on eight compounds of Cr, Fe, Co or Ni without moments, HSE06's gap was always wider than the measured one, by 0.5 to 2.3 eV, about as much as it lay above plain r²SCAN's.", "Coordinates of k are in the reciprocal axes of the conventional cell.", "The remaining notes are on the crystal's structure and ground state.", "Pm is calculated as trivalent, with its 4f electrons held in the core, so their moment and levels are left out. Its PAW file is pslibrary's, regenerated with an added f projector that was set by agreement with VASP.", "The gap in r²SCAN is usually too narrow, but the 4f levels that are left out, above all Pr's and Tb's, can really lie inside a wide gap, and make the real one narrower still."], "caution": "Some of these results are doubtful; see the notes after them.", "structure": {"cell": {"a": 4.405, "c": 11.205}, "sites": [["Pm", "3a", 0, 0, 0], ["Co", "3b", 0, 0, 0.5], ["H", "18h", 0.1679, 0.8321, 0.2404]], "relaxed_in": "r²SCAN", "starting_structure": "a calculated one from the Alexandria database"}, "values": {"refractive_index_at_long_wavelengths": 2.44, "electronic_permittivity": 5.94, "refractive_index_at_589_nm": 2.56, "refractive_index_at_589_nm_by_polarisation": {"across c": 2.53, "along c": 2.6}, "birefringence_at_long_wavelengths": 0.056, "birefringence_at_589_nm": 0.071, "abbe_number": 16, "onset_of_direct_absorption_at_1_per_μm_eV": 3.54, "onset_above_band_gap_eV": 0.88, "onset_of_direct_absorption_at_10_per_μm_eV": 3.88, "direct_absorption_at_589_nm_per_μm": 0, "efficiency_of_an_ideal_solar_cell_0.5_μm_thick_by_direct_absorption_percent": 0.8}, "ground_state": {"method": "r²SCAN", "program": "our DFT code", "energy_above_hull_meV_per_atom": 0, "magnetic_order_without_4f_moments": "none"}, "notes_on_the_results": {"notes": ["The shift to HSE06's gap, of 1.30 eV, is probably set by d or f levels. It would then be false for the other transitions, and this spectrum far from the real one.", "Every transition is moved up by 1.30 eV, which makes the least direct gap 3.54 eV, as in HSE06. The band gap in HSE06 is 2.66 eV, and without phonons nothing is absorbed between the two.", "The transition across r²SCAN's least direct gap, at a point near k = (0, 0.44, 0.89), is weak: its Kane energy 2|p|²/m is 0.08 eV, as a mean over polarisations (0.09 across c and 0.07 along c). The first transition at that point whose mean Kane energy is 1 eV or more lies 0.66 eV higher.", "Up to 11 eV, the mean ε₂, smoothed by 0.1 eV, has peaks of 6.7 at 4.5 eV, 7.3 at 6.3 eV and 7.7 at 7.2 eV.", "Sunlight (AM1.5G) offers 4.4 mA/cm² above the band gap of 2.66 eV, of which a film 500 nm thick on a mirror, with no reflection at its front, absorbs 0.4 by direct transitions. With only the radiative loss of a perfect absorber with that gap, a film's efficiency would be 0.8%. With so indirect a gap a real film also absorbs with a phonon's help, as silicon does, and could be far more efficient.", "If this gap lies between the filled and the empty d levels of Co, HSE06 may overstate it, since in pyrite it sets such levels over 1 eV farther apart than GW does (Zhang and Jiang, 2021, Front. Chem. 9, 747972). The onsets would then be too high, and the index too low."], "on_the_method": {"known_error": "In our test on pyrite, in which so large a shift was set by d levels, this method put the edge of absorption over 1 eV too high."}}, "run_times": {"this_property": ["Our DFT code, HSE06 single point with band energies (8 atoms, 5×5×5 k-mesh, bands at 5 k-points): 15 s on 16 vCPUs (AMD EPYC).", "Our DFT code, r²SCAN single point with independent-particle optics (8 atoms, 320 k-points, 45 bands, k·p interpolation between the k-points): 35 s on 4 vCPUs (Intel Xeon).", "Our DFT code, r²SCAN single point with independent-particle optics (8 atoms, 320 k-points, 1 k-point for the optics, 21 empty bands): 10 s on 4 vCPUs (Intel Xeon).", "Together these used 7.0 vCPU-minutes."]}}